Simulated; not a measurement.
{"formula": "Th3Au2Si4", "space_group": "C2/m", "property": "orbital make-up of the electronic states", "method": {"name": "r²SCAN, with Löwdin's projections of the states", "program": "our DFT code", "known_error": "In our tests on 61 crystals, our DFT code and VASP agreed within 0.05 eV on a centre and 1 point on a share nine times in ten, but another choice of orbitals often changes a share by 10 to 60% of itself, and typically moves a centre by 0.1 eV, or by 0.3 for an early metal's d and 0.7 for a metal's p."}, "notes": ["Our DFT code projects the states on free atoms' orbitals, made orthogonal by Löwdin's method, and our own script averages over energy, so counts and shares are approximate.", "A shell's centre is the mean energy of the middle 80% of its filled states, over all its element's atoms, and its marks are the means around their 10% and 90% points. Its count includes its share of the bonds, so a formally empty shell has one too.", "Energies are from the Fermi level, and states are counted down to −12 eV, or −17 for Th 6d and Si 3p. A shell may have gaps between its marks, so its centre is a mean and needn't be a level. Weight in a distant band can pull a mark far out, and the centre too.", "Densities of states are of both spins, and are converged to about 5%, except beside narrow peaks and in dips. Those at the Fermi level are averaged over about 0.1 eV, so beside a steep edge they take in its tail.", "The rest of the states lies in shells that aren't named, such as most elements' outer s, or in no orbital, as between the atoms. Most metals' empty p shells aren't projected on, so their neighbours' counts and shares take in part of that weight.", "The d shell of Th is wide enough to take in part of the neighbours' states, so its weight in the filled states and at the Fermi level can be too high.", "The f shell of Th is empty in the free atom, so its count is mixed in from other states, and its weight in the filled states and at the Fermi level depends much on the projection.", "These states are calculated without spin–orbit coupling, which would split Au 5d, Th 5f and Th 6d."], "values": {"filled_shells": {"Th 6d": {"electrons_per_atom": 3.0, "centre_eV": -2.73, "lower_mark_eV": -7.8, "upper_mark_eV": -0.5}, "Th 5f": {"electrons_per_atom": 0.5, "centre_eV": -2.19, "lower_mark_eV": -6.4, "upper_mark_eV": -0.3}, "Au 5d": {"electrons_per_atom": 9.4, "centre_eV": -6.11, "lower_mark_eV": -7.4, "upper_mark_eV": -4.5}, "Si 3p": {"electrons_per_atom": 2.9, "centre_eV": -3.67, "lower_mark_eV": -7.5, "upper_mark_eV": -1.3}}, "states_at_the_fermi_level_per_eV_per_atom": 0.26, "mean_states_per_eV_per_atom_in_ranges_from_the_fermi_level": {"−1.5 to 0 eV": 0.48, "−0.3 to 0 eV": 0.27, "0 to 0.3 eV": 0.35, "0 to 1.5 eV": 0.74}, "shares_at_the_fermi_level_percent": {"Th 6d": 45, "Th 5f": 24, "Si 3p": 14, "Au 5d": 3, "the rest": 13}, "states_at_the_fermi_level_per_eV_per_atom_of_its_element": {"Th 6d": 0.36, "Th 5f": 0.19, "Au 5d": 0.041, "Si 3p": 0.081}}, "structure": {"cell": {"a": 11.147, "b": 4.235, "c": 8.363, "beta": 99.73}, "sites": [["Th", "2a", 0, 0, 0], ["Th", "4i", 0.3347, 0, 0.3253], ["Au", "4i", 0.3873, 0, 0.7197], ["Si", "4i", 0.0605, 0, 0.398], ["Si", "4i", 0.2768, 0, 0.949]], "relaxed_in": "r²SCAN", "starting_structure": "a calculated one from the Alexandria database"}, "ground_state": {"method": "r²SCAN", "program": "our DFT code", "energy_above_hull_meV_per_atom": 0, "magnetic_order": "none"}, "notes_on_the_results": {"notes": ["Within 1.5 eV of the Fermi level the density of states, per eV and atom and averaged over about 0.1 eV, is highest (1.26) at the upper end of that range. Within 1.5 eV of the Fermi level it is lowest (0.22) at −0.05 eV."]}, "run_times": {"this_property": ["Our DFT code, r²SCAN single point with density of states (9 atoms, 405 k-points, 2,312-point k-mesh for the density of states): 60 s on 16 vCPUs (Intel Xeon)."]}}